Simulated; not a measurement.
{"formula": "C16H18O2S", "space_group": "P2_1", "property": "electric field gradients and quadrupole couplings", "method": {"name": "r²SCAN+rVV10", "program": "dft", "known_error": "In our tests on 74 crystals, 83 quadrupole couplings of various elements lay typically 10% from the measured ones, and within 25% four times in five, though small ones can be far off."}, "notes": ["The gradients are for atoms at rest. Vzz is the tensor's principal value of largest size. A coupling is the size of eQVzz/h, for the isotope's tabulated quadrupole moment Q (Stone, IAEA, INDC(NDS)-0833, 2021). A site's number counts its element's sites in the structure's order.", "Our tests had no ²H. Where water or a CH₃, NH₃ or NH₄ group turns, a measured coupling is an average, and can be far smaller.", "The remaining notes are on the crystal's structure and ground state.", "In a crystal of molecules, the gap in r²SCAN+rVV10 was typically 35 to 45% narrower than by G₀W₀ in our tests."], "caution": "The crystal's structure or ground state is in some doubt; see the notes after the results.", "values": {"sites": {"C1": {"Vzz_1e21_V_per_m2": 0.87, "asymmetry": 0.47}, "C2": {"Vzz_1e21_V_per_m2": 2.99, "asymmetry": 0.05}, "C3": {"Vzz_1e21_V_per_m2": 2.21, "asymmetry": 0.24}, "C4": {"Vzz_1e21_V_per_m2": 2.16, "asymmetry": 0.3}, "C5": {"Vzz_1e21_V_per_m2": 2.99, "asymmetry": 0.13}, "C6": {"Vzz_1e21_V_per_m2": 2.58, "asymmetry": 0.39}, "C7": {"Vzz_1e21_V_per_m2": 2.07, "asymmetry": 0.59}, "C8": {"Vzz_1e21_V_per_m2": -3.6, "asymmetry": 0.07}, "C9": {"Vzz_1e21_V_per_m2": -3.57, "asymmetry": 0.17}, "C10": {"Vzz_1e21_V_per_m2": -2.17, "asymmetry": 0.19}, "C11": {"Vzz_1e21_V_per_m2": 4.42, "asymmetry": 0.12}, "C12": {"Vzz_1e21_V_per_m2": 2.93, "asymmetry": 0.09}, "C13": {"Vzz_1e21_V_per_m2": 1.95, "asymmetry": 0.24}, "C14": {"Vzz_1e21_V_per_m2": 2.04, "asymmetry": 0.23}, "C15": {"Vzz_1e21_V_per_m2": 3.09, "asymmetry": 0.03}, "C16": {"Vzz_1e21_V_per_m2": 4.5, "asymmetry": 0.07}, "H1": {"Vzz_1e21_V_per_m2": 2.75, "asymmetry": 0.02, "isotope": "2H", "quadrupole_coupling_size_MHz": 0.19, "highest_NQR_line_MHz": 0.143}, "H2": {"Vzz_1e21_V_per_m2": 2.77, "asymmetry": 0.03, "isotope": "2H", "quadrupole_coupling_size_MHz": 0.191, "highest_NQR_line_MHz": 0.145}, "H3": {"Vzz_1e21_V_per_m2": 2.76, "asymmetry": 0.03, "isotope": "2H", "quadrupole_coupling_size_MHz": 0.191, "highest_NQR_line_MHz": 0.145}, "H4": {"Vzz_1e21_V_per_m2": 2.87, "asymmetry": 0.06, "isotope": "2H", "quadrupole_coupling_size_MHz": 0.198, "highest_NQR_line_MHz": 0.152}, "H5": {"Vzz_1e21_V_per_m2": 2.88, "asymmetry": 0.06, "isotope": "2H", "quadrupole_coupling_size_MHz": 0.199, "highest_NQR_line_MHz": 0.152}, "H6": {"Vzz_1e21_V_per_m2": 2.89, "asymmetry": 0.07, "isotope": "2H", "quadrupole_coupling_size_MHz": 0.199, "highest_NQR_line_MHz": 0.153}, "H7": {"Vzz_1e21_V_per_m2": 2.9, "asymmetry": 0.05, "isotope": "2H", "quadrupole_coupling_size_MHz": 0.2, "highest_NQR_line_MHz": 0.153}, "H8": {"Vzz_1e21_V_per_m2": 2.66, "asymmetry": 0.02, "isotope": "2H", "quadrupole_coupling_size_MHz": 0.184, "highest_NQR_line_MHz": 0.139}, "H9": {"Vzz_1e21_V_per_m2": 2.64, "asymmetry": 0.09, "isotope": "2H", "quadrupole_coupling_size_MHz": 0.183, "highest_NQR_line_MHz": 0.141}, "H10": {"Vzz_1e21_V_per_m2": 2.79, "asymmetry": 0.09, "isotope": "2H", "quadrupole_coupling_size_MHz": 0.193, "highest_NQR_line_MHz": 0.149}, "H11": {"Vzz_1e21_V_per_m2": 2.68, "asymmetry": 0.08, "isotope": "2H", "quadrupole_coupling_size_MHz": 0.185, "highest_NQR_line_MHz": 0.143}, "H12": {"Vzz_1e21_V_per_m2": 2.86, "asymmetry": 0.07, "isotope": "2H", "quadrupole_coupling_size_MHz": 0.197, "highest_NQR_line_MHz": 0.152}, "H13": {"Vzz_1e21_V_per_m2": 2.79, "asymmetry": 0.09, "isotope": "2H", "quadrupole_coupling_size_MHz": 0.193, "highest_NQR_line_MHz": 0.149}, "H14": {"Vzz_1e21_V_per_m2": 2.89, "asymmetry": 0.08, "isotope": "2H", "quadrupole_coupling_size_MHz": 0.199, "highest_NQR_line_MHz": 0.154}, "H15": {"Vzz_1e21_V_per_m2": 2.92, "asymmetry": 0.09, "isotope": "2H", "quadrupole_coupling_size_MHz": 0.202, "highest_NQR_line_MHz": 0.156}, "H16": {"Vzz_1e21_V_per_m2": 2.68, "asymmetry": 0.09, "isotope": "2H", "quadrupole_coupling_size_MHz": 0.185, "highest_NQR_line_MHz": 0.143}, "H17": {"Vzz_1e21_V_per_m2": 2.84, "asymmetry": 0.06, "isotope": "2H", "quadrupole_coupling_size_MHz": 0.196, "highest_NQR_line_MHz": 0.15}, "H18": {"Vzz_1e21_V_per_m2": 2.67, "asymmetry": 0.08, "isotope": "2H", "quadrupole_coupling_size_MHz": 0.184, "highest_NQR_line_MHz": 0.142}, "O1": {"Vzz_1e21_V_per_m2": 17.1, "asymmetry": 0.72, "Vzz_axis": "at 31° to its shortest bond (to C)", "isotope": "17O", "quadrupole_coupling_size_MHz": 10.6, "highest_NQR_line_MHz": 2.94}, "O2": {"Vzz_1e21_V_per_m2": 17.2, "asymmetry": 0.74, "Vzz_axis": "at 31° to its shortest bond (to C)", "isotope": "17O", "quadrupole_coupling_size_MHz": 10.6, "highest_NQR_line_MHz": 2.94}, "S": {"Vzz_1e21_V_per_m2": -26.2, "asymmetry": 0.62, "isotope": "33S", "quadrupole_coupling_size_MHz": 43.9, "highest_NQR_line_MHz": 23.3}}}, "structure": {"cell": {"a": 8.309, "b": 5.207, "c": 16.218, "beta": 105.15}, "sites": [["C", "2a", -0.0332, 0, 0.2669], ["C", "2a", 0.1574, 0.3537, 0.5791], ["C", "2a", 0.1606, 0.0422, 0.9842], ["C", "2a", 0.1714, 0.3689, 0.4961], ["C", "2a", 0.1934, 0.0541, 0.905], ["C", "2a", 0.2135, 0.5264, 0.7302], ["C", "2a", 0.2342, 0.5346, 0.6408], ["C", "2a", 0.2242, 0.2302, 0.0455], ["C", "2a", 0.2642, 0.5669, 0.4726], ["C", "2a", 0.2928, 0.2505, 0.8859], ["C", "2a", 0.253, 0.3901, 0.1849], ["C", "2a", 0.3282, 0.7278, 0.6166], ["C", "2a", 0.3442, 0.7459, 0.5334], ["C", "2a", 0.3203, 0.4306, 0.0267], ["C", "2a", 0.3556, 0.437, 0.9475], ["C", "2a", 0.3653, 0.7729, 0.3657], ["H", "2a", -0.0219, 0.0013, 0.2013], ["H", "2a", 0.0216, 0.8219, 0.2971], ["H", "2a", 0.0381, 0.1618, 0.3011], ["H", "2a", 0.0858, 0.1974, 0.596], ["H", "2a", 0.086, 0.8884, 0], ["H", "2a", 0.11, 0.2287, 0.4489], ["H", "2a", 0.142, 0.9089, 0.8575], ["H", "2a", 0.2675, 0.7016, 0.7632], ["H", "2a", 0.2067, 0.5825, 0.1638], ["H", "2a", 0.2127, 0.3365, 0.2411], ["H", "2a", 0.3185, 0.9614, 0.3782], ["H", "2a", 0.388, 0.8708, 0.6632], ["H", "2a", 0.3521, 0.7523, 0.2975], ["H", "2a", 0.3697, 0.5803, 0.0726], ["H", "2a", 0.4172, 0.8997, 0.5168], ["H", "2a", 0.3893, 0.3898, 0.2003], ["H", "2a", 0.4334, 0.59, 0.934], ["H", "2a", 0.4969, 0.7579, 0.4001], ["O", "2a", 0.1853, 0.2035, 0.1213], ["O", "2a", 0.27, 0.5711, 0.3894], ["S", "2a", 0.3421, 0.2562, 0.7861]], "relaxed_in": "r²SCAN+rVV10", "starting_structure": "a measured one from the Crystallography Open Database"}, "ground_state": {"method": "r²SCAN+rVV10", "program": "dft", "energy_above_hull_meV_per_atom": 170, "magnetic_order": "none"}, "notes_on_the_results": {"notes": ["By Löwdin's projections, O1's p orbital along the axis of Vzz holds 1.25 electrons, and the two across it 1.73 each on average; O2's p orbital along the axis of Vzz holds 1.25 electrons, and the two across it 1.73 each on average. These counts move charge from anions to cations, so they compare only between sites with like neighbours, and to about 0.03 electron. In our tests such counts followed large changes of a gradient, but not always those of about 10%.", "The remaining notes are on the crystal's structure and ground state.", "The crystal's relaxation moved far from the starting structure.", "Its volume ends 6% smaller than in the measured structure from which it began. The calculation leaves out thermal and zero-point expansion."]}, "run_times": {"this_property": ["r²SCAN+rVV10 single point with electric field gradients (74 atoms, 60 k-points): 78 s on 16 vCPUs (Intel Xeon).", "r²SCAN+rVV10 single point (74 atoms, 60 k-points): 1.7 min on 16 vCPUs (Intel Xeon).", "Together these used 47 vCPU-minutes."]}}